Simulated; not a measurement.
{"formula": "PdCrO4", "space_group": "Cmmm", "property": "effective masses", "method": {"name": "r²SCAN without spin–orbit coupling or phonons, as the bare bands' conductivity masses, averaged over each edge's carriers at 300 K", "program": "The DFT code and BoltzTraP2 26.3.1", "known_error": "We have no test on magnets, whose masses depend strongly on the functional."}, "notes": ["A carrier's mass is the harmonic mean over directions.", "The distance to the next band is the least at one k-point, among the states within 0.1 eV of the edge.", "The moments are held in their order, which a real crystal may have lost at 300 K. Another order, even of nearly the same energy, can halve or double a heavy mass.", "The remaining notes are on the crystal's structure and ground state.", "r²SCAN can choose the wrong magnetic order, or give one to a crystal that really has none."], "caution": "Some of these results are doubtful; see the notes after them.", "values": {"electron_mass_mₑ": 0.92, "electron_masses_by_direction_mₑ": {"along b": 0.42, "along c": 1.7, "along a": 3.5}, "electron_density_of_states_mass_mₑ": 3.6, "effective_density_of_conduction_states_at_300_K_per_cm3": 1.7e+20, "distance_to_the_next_conduction_band_of_its_spin_eV": 0.22, "hole_mass_mₑ": 1.2, "hole_masses_by_direction_mₑ": {"along c": 0.82, "along b": 1.2, "along a": 2.2}, "hole_density_of_states_mass_mₑ": 2.0, "effective_density_of_valence_states_at_300_K_per_cm3": 7e+19, "distance_to_the_next_valence_band_of_its_spin_eV": 0.62}, "structure": {"cell": {"a": 6.341, "b": 6.268, "c": 3.009}, "sites": [["Pd", "2a", 0, 0, 0], ["Cr", "2c", 0.5, 0, 0.5], ["O", "4g", 0.3127, 0, 0], ["O", "4j", 0, 0.2046, 0.5]], "relaxed_in": "r²SCAN", "starting_structure": "a calculated one, made by putting other elements into a structure from the Materials Project or the Crystallography Open Database and relaxing it with the learned potential PET-OMat"}, "ground_state": {"method": "r²SCAN", "program": "dft", "energy_above_hull_meV_per_atom": 37, "magnetic_order": "antiferromagnetic"}, "notes_on_the_results": {"notes": ["The gap of these bands, 0.23 eV, is well under HSE06's, 1.47, but HSE06 can overstate the gaps of such compounds, so either may be the nearer.", "The real crystal may be a metal, without these band edges.", "The magnetic cell is twice as large as the crystal's primitive cell. That folds the bands, so the next band can be the same one, brought from another wavevector.", "The remaining notes are on the crystal's structure and ground state.", "Another structure of this formula, one built by analogy with a form of NiCrO₄, in space group Cmcm, lies 15 meV per atom below the crystal.", "Without a U, the gap in r²SCAN of a compound with moments on an open d shell can be several times too narrow."]}, "run_times": {"this_property": ["r²SCAN single point with band energies, 6 runs (12 atoms, 720 k-points, spin-polarised): from 13 s (bands at 320 k-points) to 18 s (bands at 284 k-points) on 16 vCPUs (AMD EPYC), summing to 93 s.", "BoltzTraP2, band interpolation and Boltzmann transport (12 atoms, 8 bands, 604 irreducible k-points): 40 s on 4 vCPUs (AMD EPYC).", "Together these used 27 vCPU-minutes."]}}